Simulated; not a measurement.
{"formula": "PdPt6Sb", "space_group": "P4/mmm", "property": "orbital make-up of the electronic states", "method": {"name": "r²SCAN, with Löwdin's projections of the states", "program": "our DFT code", "known_error": "In our tests on 61 crystals, our DFT code and VASP agreed within 0.05 eV on a centre and 1 point on a share nine times in ten, but another choice of orbitals often changes a share by 10 to 60% of itself, and typically moves a centre by 0.1 eV, or by 0.3 for an early metal's d and 0.7 for a metal's p."}, "notes": ["Our DFT code projects the states on free atoms' orbitals, made orthogonal by Löwdin's method, and our own script averages over energy, so counts and shares are approximate.", "A shell's centre is the mean energy of the middle 80% of its filled states, over all its element's atoms, and its marks are the means around their 10% and 90% points. Its count includes its share of the bonds, so a formally empty shell has one too.", "Energies are from the Fermi level, and states are counted down to −12 eV, or −17 for Sb 5s and Sb 5p. A shell may have gaps between its marks, so its centre is a mean and needn't be a level. Weight in a distant band can pull a mark far out, and the centre too.", "Densities of states are of both spins, and are converged to about 5%, except beside narrow peaks and in dips. Those at the Fermi level are averaged over about 0.1 eV, so beside a steep edge they take in its tail.", "The rest of the states lies in shells that aren't named, such as most elements' outer s, or in no orbital, as between the atoms. Most metals' empty p shells aren't projected on, so their neighbours' counts and shares take in part of that weight.", "These states are calculated without spin–orbit coupling, which would split Pt 5d and Sb 5p."], "structure": {"cell": {"a": 4.003, "c": 7.903}, "sites": [["Pd", "1a", 0, 0, 0], ["Pt", "1c", 0.5, 0.5, 0], ["Pt", "1d", 0.5, 0.5, 0.5], ["Pt", "4i", 0, 0.5, 0.2472], ["Sb", "1b", 0, 0, 0.5]], "relaxed_in": "r²SCAN", "starting_structure": "a calculated one from the Alexandria database"}, "values": {"filled_shells": {"Pd 4d": {"electrons_per_atom": 9.3, "centre_eV": -2.57, "lower_mark_eV": -5.2, "upper_mark_eV": -0.5}, "Pt 5d": {"electrons_per_atom": 9.0, "centre_eV": -3.3, "lower_mark_eV": -5.8, "upper_mark_eV": -0.8}, "Sb 5s": {"electrons_per_atom": 1.6, "centre_eV": -10.48, "lower_mark_eV": -12.5, "upper_mark_eV": -1.9}, "Sb 5p": {"electrons_per_atom": 3.0, "centre_eV": -5.87, "lower_mark_eV": -8.0, "upper_mark_eV": -2.0}}, "states_at_the_fermi_level_per_eV_per_atom": 1.15, "mean_states_per_eV_per_atom_in_ranges_from_the_fermi_level": {"−1.5 to 0 eV": 1.17, "−0.3 to 0 eV": 1.22, "0 to 0.3 eV": 0.92, "0 to 1.5 eV": 0.47}, "shares_at_the_fermi_level_percent": {"Pt 5d": 73, "Pd 4d": 14, "Sb 5s": 3, "Sb 5p": 2, "the rest": 8}, "states_at_the_fermi_level_per_eV_per_atom_of_its_element": {"Pd 4d": 1.27, "Pt 5d": 1.12, "Sb 5s": 0.29, "Sb 5p": 0.17}}, "ground_state": {"method": "r²SCAN", "program": "our DFT code", "energy_above_hull_meV_per_atom": 68, "magnetic_order": "none"}, "notes_on_the_results": {"notes": ["Within 1.5 eV of the Fermi level the density of states, per eV and atom and averaged over about 0.1 eV, is highest (1.49) at −0.65 eV. Within 1.5 eV of the Fermi level it is lowest (0.23) at +0.65 eV."]}, "run_times": {"this_property": ["Our DFT code, r²SCAN single point with density of states (8 atoms, 405 k-points, 2,304-point k-mesh for the density of states): 20 s on 16 vCPUs (Intel Xeon)."]}}